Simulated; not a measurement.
{"series": "Guests put into the same voids of amorphous ZrB₂, in which only the guest changes", "guest": "Zn", "host": "amorphous ZrB₂", "what": "One extra Zn atom, put in turn into each cell's roomiest void and the roomiest that lies 4.5 Å or more from that, and the lowest way that was found out of the place in which it comes to rest. That can be the site of a host atom, which it has pushed away. These are single hops, often uphill or with neighbours moving too, and not a path across the film.", "method": "Plane-wave PAW DFT in our DFT code, in neutral cells at the host's own lattice, with a Gaussian smearing of 0.1 eV and no vibrational terms. r²SCAN relaxed the atoms to about 0.025 eV/Å, and ran climbing-image elastic bands to 0.06, at the one k-point (¼, ¼, ¼) and without the program's default test that a top has only one unstable direction. Its energies are single points with a search for lower electronic states, on a shifted 2×2×2 mesh, with a smooth cutoff centred on 510 eV, and are extrapolated to no smearing. PBEsol and RPBE have the same structures, scaled to the host's volume in that functional, with no relaxation or search of their own, so a very low barrier can come out negative. They start from r²SCAN's state, or for a foreign guest from V to Ni afresh, with a moment on it.", "search": "The learned potential PET-MAD-S 1.6 let the guest fall, up to six times, to any lower state that it found within 2 Å or behind a barrier under 0.3 eV. It then pulled it in up to 16 directions until it rested in a well 2 Å or more away, and relaxed up to six of those paths. r²SCAN ran up to four of the lowest. From r²SCAN's start, another learned potential then made bands to up to 32 points around the guest, and r²SCAN ran up to three of the lowest. Where r²SCAN met a lower start, both searches proposed again from there, for up to six rounds in all. r²SCAN's lowest band from the last start that moves the guest 1.8 Å or more is given, with any that ends in a well preferred. In 1 of the voids a like guest's result pointed to a much lower path or site, so its path, or its whole structure with this guest in its place, was tried too, with more rounds from any lower start. ", "definitions": "The solution energy is the cell's with the guest, less the host's and that of an atom of the guest's element. Where the host relaxed to a lower state once the guest was taken out, that state is the reference (host_settled_by_eV). The barrier is the path's top over its start, and the top over the element is the sum of those two. Any settling of the glass along the path counts in its top and end. An element's reference is its crystal, relaxed in each functional: hexagonal close-packed Zn. A rate is (kT/h) exp(−barrier/kT), with that prefactor assumed, for a guest that is already at the start. It ignores the hop back, and so is no rate of diffusion. Neighbours lie within 0.45 Å of the sum of the two covalent radii. Charges and volumes are Bader's, and are null where the program warned of unstable basins at or beside the guest, and for Be, whose charges proved erratic. Moments are Hirshfeld's, and in a host that is otherwise no magnet a small one on the cell alone may be an artefact. atoms_near lists those within 3.6 Å of the guest, by their x, y and z from it in Å. band is at the one k-point, and gives each image's distance of the guest from its start in Å, and its energy in eV. Of the other bands, an unfinished one was usually stopped as too high, so its top is no saddle, and one to no well ends under 0.05 eV below its top. band's_warnings are the program's own codes. estimated_change_at_a_relaxed_volume_eV comes from the pressures and the bulk modulus, and isn't included in any value.", "lab_check": "This missed its check. It rests on three loose measurements of Cu's activation energy, with a mark of 25% on average. The last probably includes the energy of solution, and our mean top over the element is 58% under it. We found no value that we could use for amorphous Ta–N, Ta–Si–N, Ti–Si–N, W–N or a carbide. In 32 scored cases in metallic glasses the same barrier was on average 53% off, and too low in all. So these single hops' barriers and rates shouldn't be taken for those of long-range diffusion. No solution energy was checked.", "known_errors": "Sites differ, so in nitrides and carbides a case's mean solution energy has a standard error of about 0.24 eV (34% of its typical size), and its mean barrier one of 0.23 eV (18%). In other hosts those are 0.16 eV (26%) and 0.18 eV (16%). A missed path leaves a barrier too high, and a missed site leaves a solution energy too high and usually its barrier too low. A settling of the glass that no run exposed counts as binding, and leaves a solution energy too low. The later rounds of the search lowered the first round's top by over 0.1 eV in 161 of 791 voids. In 5% of hops the motion across the top is chiefly the host's, so the barrier of the guest's own step may differ. In 15 cases, a search twice as hard from another seed moved 90 solution energies by a mean of 0.24 eV (31% of their mean size): 22 down and 14 up by over 0.1 eV, and at worst by 2.0. It moved 88 barriers by a mean of 0.29 eV (22% of their mean size): 22 down and 24 up by over 0.1 eV, and at worst by 2.5. It moved those 15 cases' mean barriers by a mean of 0.16 eV (12% of their mean size). Going from the one k-point to the mesh moved 1309 barriers of voids and vacancies by a mean of 0.05 eV (5% of their mean size), and a 3×3×3 mesh then moved 16 voids' barriers by a mean of 0.02 eV (1% of their mean size). VASP's r²SCAN, on the same structures, differed from 23 barriers by a mean of 0.005 eV (0.5% of their mean size). The test of a top's order left 13 voids' barriers unchanged, 12 of them in metallic glasses. Three more, in trial cells of nitrides, gave no comparison, as the repeat found a lower start. No larger cell was tried.", "the_host": {"cells": "3 periodic cells with no surface, chosen from four or five for a low energy and no strong Bragg peak, though so small a cell can be partly ordered or demixed. Learned potentials quenched them from the melt (NEP89, under 1 GPa, at about 9 and 40 K/ps). The learned PET-MAD-S 1.6 annealed each briefly and kept whichever of 600 or more local disturbances, swaps of unlike atoms among them, lowered it, and r²SCAN relaxed it to about zero stress. Such a glass can still settle further, and a deposited film can be more porous, less pure or crystalline.", "atoms_in_a_cell": {"B": 80, "Zr": 40}, "in_r²SCAN_without_spin": {"density_g_cm3": 5.58, "one_cell's_rough_bulk_modulus_GPa": 190, "states_at_the_Fermi_level_per_eV_and_atom": 0.25, "mean_Bader_charges_e": {"B": -0.79, "Zr": 1.57}}}, "over_the_voids": {"solution_energy_eV": {"count": 6, "mean": {"r²SCAN": 0.62, "PBEsol": 0.42, "RPBE": 0.71}, "r²SCAN's_range": [-0.13, 1.32], "r²SCAN's_standard_error": 0.21, "methods'_agreement_beyond_0.05_eV": {"on_each_member's_sign": {"agree": 6, "disagree": 0}, "on_each_pair's_order": {"agree": 14, "disagree": 0, "too_close_to_tell": 1}}}, "barrier_eV": {"count": 6, "mean": {"r²SCAN": 1.78, "PBEsol": 1.86, "RPBE": 1.69}, "r²SCAN's_range": [1.18, 2.1], "r²SCAN's_standard_error": 0.13, "methods'_agreement_beyond_0.05_eV": {"on_each_member's_sign": {"agree": 6, "disagree": 0}, "on_each_pair's_order": {"agree": 13, "disagree": 1, "too_close_to_tell": 1}}}, "top_over_the_element_eV": {"count": 6, "mean": {"r²SCAN": 2.4, "PBEsol": 2.27, "RPBE": 2.4}, "r²SCAN's_range": [2.94], "r²SCAN's_standard_error": 0.15, "methods'_agreement_beyond_0.05_eV": {"on_each_member's_sign": {"agree": 6, "disagree": 0}, "on_each_pair's_order": {"agree": 14, "disagree": 1}}}}, "voids": [{"cell": 1, "solution_energy_eV": {"r²SCAN": 1.05, "PBEsol": 0.92, "RPBE": 1.18}, "barrier_eV": {"PBEsol": 1.9, "RPBE": 1.77}, "top_over_the_element_eV": {"r²SCAN": 2.94, "PBEsol": 2.82, "RPBE": 2.95}, "end_over_start_eV": {"r²SCAN": 1.13, "PBEsol": 0.98, "RPBE": 0.96}, "barrier_in_VASP_on_the_same_structures_eV": {"r²SCAN": 1.89}, "log10_of_the_hop's_rate_per_s": {"100 °C": {"r²SCAN": -12.6, "PBEsol": -12.8, "RPBE": -11.0, "spread": 1.8}, "400 °C": {"r²SCAN": -1.0, "PBEsol": -1.1, "RPBE": -0.1, "spread": 1.0}}, "in_r²SCAN": {"start's_distance_from_the_void_Å": 0.5, "at_the_start": {"neighbours": {"B": {"count": 4, "shortest_Å": 2.06, "mean_Å": 2.1}, "Zr": {"count": 6, "shortest_Å": 2.57, "mean_Å": 2.79}}, "charge_e": -0.35, "volume_Å³": 12.8, "moment_μB": 0.0}, "host_atoms_displaced_over_1_Å_at_the_start": {}, "rise_in_the_cell's_pressure_on_insertion_GPa": 1.84, "estimated_change_at_a_relaxed_volume_eV": {"solution_energy": -0.08, "barrier": -0.05}, "at_the_top": {"neighbours": {"B": {"count": 5, "shortest_Å": 2.12, "mean_Å": 2.24}, "Zr": {"count": 5, "shortest_Å": 2.56, "mean_Å": 2.72}}, "charge_e": -0.28, "volume_Å³": 13.2, "moment_μB": 0.0, "atoms_near": "B 1.86 -0.73 0.72; B -0.33 -2.10 0.41; B -0.16 -0.20 -2.27; B -0.83 -1.17 1.78; B 0.98 0.95 -1.91; Zr 1.66 1.88 0.50; Zr -2.49 -0.74 -0.13; Zr 1.53 -1.86 -1.23; Zr -1.40 1.60 1.80; Zr -1.15 2.23 -1.51; B 2.41 -0.31 2.16; B -1.78 0.11 -2.82; B 3.36 0.04 0.54; B 1.45 -0.29 -3.12; B -0.26 3.43 0.59"}, "moving_most_across_the_top": "B, 2.1 Å from the guest", "at_the_end": {"neighbours": {"B": {"count": 4, "shortest_Å": 2.04, "mean_Å": 2.2}, "Zr": {"count": 7, "shortest_Å": 2.64, "mean_Å": 2.9}}, "charge_e": -0.43, "volume_Å³": 14.9, "moment_μB": 0.0}, "jump_Å": 2.04, "neighbours_left_behind": 5, "other_atoms_that_moved_over_1_Å": ["B 2.8", "B 1.1"], "band": [[0.0, 0.0], [0.1, 0.58], [0.2, 1.7], [0.4, 1.87], [0.7, 1.47], [0.9, 1.12], [1.4, 1.04], [1.5, 1.14], [1.9, 1.13], [2.0, 1.34], [2.0, 0.99]], "other_bands'_tops_eV": ["2.19", "2.31", "2.31", "2.40", "2.31 (unfinished)", "3.05 (unfinished)"], "moved_with_spin": false, "rise_in_the_cell's_pressure_from_start_to_top_GPa": 0.53}}, {"cell": 1, "solution_energy_eV": {"r²SCAN": 0.64, "PBEsol": 0.41, "RPBE": 0.7}, "barrier_eV": {"r²SCAN": 1.73, "RPBE": 1.61}, "top_over_the_element_eV": {"r²SCAN": 2.37, "PBEsol": 2.29, "RPBE": 2.31}, "end_over_start_eV": {"r²SCAN": 1.4, "PBEsol": 1.5, "RPBE": 1.31}, "log10_of_the_hop's_rate_per_s": {"100 °C": {"r²SCAN": -10.5, "PBEsol": -12.6, "RPBE": -8.9, "spread": 3.7}, "400 °C": {"r²SCAN": 0.2, "PBEsol": -1.0, "RPBE": 1.1, "spread": 2.1}}, "in_r²SCAN": {"start's_distance_from_the_void_Å": 0.9, "at_the_start": {"neighbours": {"B": {"count": 4, "shortest_Å": 2.05, "mean_Å": 2.2}, "Zr": {"count": 5, "shortest_Å": 2.58, "mean_Å": 2.8}}, "charge_e": -0.17, "volume_Å³": 14.5, "moment_μB": 0.0, "atoms_near": "B -0.95 1.68 0.70; B -1.61 1.23 -0.96; B -0.88 -1.86 0.88; B 0.86 1.76 1.13; Zr 1.73 -1.84 0.54; B 1.99 0.52 1.62; Zr -1.42 -1.08 -2.00; Zr -0.08 -0.39 2.83; Zr 0.85 2.40 -1.33; Zr -2.79 -0.24 1.15; B -0.41 -3.12 -0.26; B -1.10 1.56 -2.70; B -1.70 1.82 2.27; B 0.53 -2.80 -1.86; B -3.26 0.48 -1.14"}, "host_atoms_displaced_over_1_Å_at_the_start": {"B": 1}, "rise_in_the_cell's_pressure_on_insertion_GPa": 1.43, "estimated_change_at_a_relaxed_volume_eV": {"solution_energy": -0.05, "barrier": -0.11}, "at_the_top": {"neighbours": {"B": {"count": 2, "shortest_Å": 2.1, "mean_Å": 2.13}, "Zr": {"count": 4, "shortest_Å": 2.5, "mean_Å": 2.74}}, "charge_e": -0.27, "volume_Å³": 16.0, "moment_μB": 0.0, "atoms_near": "B -1.75 1.14 0.23; B -0.59 1.28 1.63; Zr 0.88 -2.33 0.15; B 1.04 1.80 1.48; Zr 0.13 1.93 -1.80; B 1.35 -1.09 2.10; B 0.75 0.51 2.62; Zr -1.14 -0.94 2.49; B -2.42 0.87 -1.37; Zr 2.83 0.45 -0.67; B -1.75 -2.31 0.50; B -2.32 1.51 1.76; Zr -2.14 -1.47 -2.23; B 2.60 -1.82 -1.62"}, "moving_most_across_the_top": "the guest", "at_the_end": {"neighbours": {"B": {"count": 5, "shortest_Å": 2.06, "mean_Å": 2.27}, "Zr": {"count": 6, "shortest_Å": 2.61, "mean_Å": 2.91}}, "charge_e": -0.38, "volume_Å³": 16.2, "moment_μB": 0.0}, "jump_Å": 2.12, "neighbours_left_behind": 4, "other_atoms_that_moved_over_1_Å": ["B 1.6", "B 1.3"], "band": [[0.0, 0.0], [0.0, 1.0], [0.1, 1.64], [0.1, 1.69], [0.1, 1.42], [1.0, 1.78], [1.8, 1.49], [2.1, 1.26]], "other_bands'_tops_eV": ["1.78", "2.23 (unfinished)", "2.37 (unfinished)", "2.98 (unfinished)", "3.17 (unfinished)"], "moved_with_spin": false, "rise_in_the_cell's_pressure_from_start_to_top_GPa": 1.16}}, {"cell": 2, "solution_energy_eV": {"r²SCAN": -0.13, "PBEsol": -0.23, "RPBE": -0.06}, "barrier_eV": {"PBEsol": 2.05, "RPBE": 1.93}, "top_over_the_element_eV": {"PBEsol": 1.82, "RPBE": 1.87}, "end_over_start_eV": {"PBEsol": 1.37, "RPBE": 1.56}, "log10_of_the_hop's_rate_per_s": {"100 °C": {"r²SCAN": -14.3, "PBEsol": -14.9, "RPBE": -13.2, "spread": 1.7}, "400 °C": {"r²SCAN": -1.9, "PBEsol": -2.2, "RPBE": -1.3, "spread": 0.9}}, "in_r²SCAN": {"start's_distance_from_the_void_Å": 0.3, "at_the_start": {"neighbours": {"B": {"count": 3, "shortest_Å": 2.31, "mean_Å": 2.41}, "Zr": {"count": 6, "shortest_Å": 2.72, "mean_Å": 2.82}}, "charge_e": -0.4, "volume_Å³": 15.6, "moment_μB": 0.0}, "host_atoms_displaced_over_1_Å_at_the_start": {}, "rise_in_the_cell's_pressure_on_insertion_GPa": 1.39, "estimated_change_at_a_relaxed_volume_eV": {"solution_energy": -0.05, "barrier": -0.05}, "at_the_top": {"neighbours": {"B": {"count": 2, "shortest_Å": 2.04, "mean_Å": 2.26}, "Zr": {"count": 5, "shortest_Å": 2.52, "mean_Å": 2.77}}, "charge_e": -0.23, "volume_Å³": 15.7, "moment_μB": 0.0, "atoms_near": "B 0.98 0.84 1.58; B 1.40 -0.84 1.87; Zr -0.83 -2.35 0.35; Zr 0.32 2.26 -1.20; B 1.62 0.28 -2.08; B -0.16 1.96 1.86; Zr -2.07 -0.43 -1.80; Zr 2.86 0.22 0.21; B -0.02 0.55 -2.84; B 0.96 -2.38 -1.45; Zr -0.67 -0.23 3.02; B 2.29 -1.39 -1.59; B -3.25 -1.18 0.36; B -0.55 -2.77 -2.06"}, "moving_most_across_the_top": "the guest", "at_the_end": {"neighbours": {"B": {"count": 5, "shortest_Å": 2.05, "mean_Å": 2.19}, "Zr": {"count": 6, "shortest_Å": 2.53, "mean_Å": 2.86}}, "charge_e": -0.05, "volume_Å³": 12.4, "moment_μB": 0.0}, "jump_Å": 2.47, "neighbours_left_behind": 5, "other_atoms_that_moved_over_1_Å": ["B 2.6", "B 1.6"], "band": [[0.0, 0.0], [0.0, 0.29], [0.1, 0.3], [0.2, 0.69], [0.2, 1.06], [0.2, 0.79], [0.1, 0.38], [0.7, 1.18], [1.6, 1.94], [2.3, 1.6], [2.5, 1.41]], "other_bands'_tops_eV": ["2.18", "2.18 (unfinished)", "2.61 (unfinished)", "3.37 (unfinished)", "4.35 (unfinished)"], "moved_with_spin": false, "rise_in_the_cell's_pressure_from_start_to_top_GPa": 0.6}}, {"cell": 2, "solution_energy_eV": {"r²SCAN": 1.32, "PBEsol": 1.15, "RPBE": 1.44}, "barrier_eV": {"r²SCAN": 1.18, "PBEsol": 1.26, "RPBE": 1.13}, "top_over_the_element_eV": {"r²SCAN": 2.5, "PBEsol": 2.41, "RPBE": 2.57}, "end_over_start_eV": {"r²SCAN": -0.23, "PBEsol": -0.21, "RPBE": -0.22}, "log10_of_the_hop's_rate_per_s": {"100 °C": {"r²SCAN": -3.1, "PBEsol": -4.2, "RPBE": -2.4, "spread": 1.8}, "400 °C": {"r²SCAN": 4.3, "PBEsol": 3.7, "RPBE": 4.7, "spread": 1.0}}, "in_r²SCAN": {"start's_distance_from_the_void_Å": 0.3, "at_the_start": {"neighbours": {"B": {"count": 5, "shortest_Å": 2.08, "mean_Å": 2.19}, "Zr": {"count": 5, "shortest_Å": 2.54, "mean_Å": 2.74}}, "charge_e": -0.18, "volume_Å³": 12.6, "moment_μB": 0.0, "atoms_near": "B -0.43 0.58 -1.95; B 0.43 0.90 1.83; B -1.06 -1.07 -1.60; B -1.32 1.17 1.40; B 0.88 -0.80 1.97; Zr 0.26 2.51 -0.28; Zr 1.31 -2.19 -0.19; Zr -2.11 -1.37 0.77; Zr -2.62 1.07 -0.80; Zr 2.91 0.64 0.41; B 0.46 -0.64 -3.04; B 2.15 -0.23 -2.39; B 1.58 2.24 1.75; B -1.11 -2.89 -1.18; B -1.08 2.24 -2.36; B 2.51 -1.45 1.92; B -1.96 2.81 1.00"}, "host_atoms_displaced_over_1_Å_at_the_start": {}, "rise_in_the_cell's_pressure_on_insertion_GPa": 1.57, "estimated_change_at_a_relaxed_volume_eV": {"solution_energy": -0.06, "barrier": -0.04}, "at_the_top": {"neighbours": {"B": {"count": 5, "shortest_Å": 2.09, "mean_Å": 2.19}, "Zr": {"count": 5, "shortest_Å": 2.59, "mean_Å": 2.76}}, "charge_e": -0.16, "volume_Å³": 13.0, "moment_μB": 0.0, "atoms_near": "B -1.98 0.41 -0.54; B 1.80 1.02 -0.60; B 0.24 -1.76 -1.25; B 1.29 0.09 -1.81; B -1.27 -0.84 -1.69; Zr -0.21 -2.23 1.30; Zr 1.58 0.65 1.96; Zr -0.38 1.68 -2.03; Zr -1.27 2.18 1.16; B 1.37 2.43 0.11; B -2.68 -1.18 -0.36; Zr 2.72 -1.45 -0.81; B 0.77 -3.28 -0.53; B 2.20 -1.81 1.91; B -1.17 0.66 3.20; B -2.61 2.12 -0.94"}, "moving_most_across_the_top": "B, 2.2 Å from the guest", "at_the_end": {"neighbours": {"B": {"count": 4, "shortest_Å": 2.11, "mean_Å": 2.16}, "Zr": {"count": 5, "shortest_Å": 2.59, "mean_Å": 2.74}}, "charge_e": -0.2, "volume_Å³": 13.4, "moment_μB": 0.0}, "jump_Å": 2.2, "neighbours_left_behind": 6, "other_atoms_that_moved_over_1_Å": ["B 2.2"], "band": [[0.0, 0.0], [0.2, 0.12], [0.7, 0.42], [1.0, 0.63], [1.4, 0.87], [1.7, 0.88], [1.9, 0.98], [2.1, 1.2], [2.1, 0.74], [2.2, 0.05], [2.2, -0.19]], "other_bands'_tops_eV": ["1.52", "1.59", "1.49 (unfinished)", "2.11 (unfinished)", "3.11 (unfinished)"], "moved_with_spin": false, "rise_in_the_cell's_pressure_from_start_to_top_GPa": 0.45}}, {"cell": 3, "solution_energy_eV": {"r²SCAN": 0.38, "PBEsol": 0.12, "RPBE": 0.48}, "barrier_eV": {"r²SCAN": 1.76, "PBEsol": 1.82, "RPBE": 1.66}, "top_over_the_element_eV": {"r²SCAN": 2.14, "PBEsol": 1.95, "RPBE": 2.14}, "end_over_start_eV": {"r²SCAN": 1.7, "PBEsol": 1.76, "RPBE": 1.64}, "log10_of_the_hop's_rate_per_s": {"100 °C": {"r²SCAN": -10.8, "PBEsol": -11.7, "RPBE": -9.6, "spread": 2.1}, "400 °C": {"r²SCAN": 0.0, "PBEsol": -0.5, "RPBE": 0.7, "spread": 1.2}}, "host_settled_by_eV": {"r²SCAN": 0.15}, "in_r²SCAN": {"start's_distance_from_the_void_Å": 0.4, "at_the_start": {"neighbours": {"B": {"count": 5, "shortest_Å": 2.13, "mean_Å": 2.27}, "Zr": {"count": 5, "shortest_Å": 2.55, "mean_Å": 2.74}}, "charge_e": -0.04, "volume_Å³": 12.1, "moment_μB": 0.0, "atoms_near": "B -0.40 1.17 1.73; B -0.06 -1.96 0.90; B 1.93 1.04 -0.44; B 0.91 2.03 0.78; B -1.14 -0.16 -2.20; Zr 1.65 -1.43 -1.32; B -1.75 -1.52 1.23; Zr -2.57 0.53 -0.26; Zr 1.87 -0.12 2.06; Zr -0.11 2.27 -1.70; Zr -1.58 -2.20 -1.02; B -0.74 2.64 0.98; B -0.40 -1.54 -2.93; B 3.34 0.00 -0.01; B -2.75 -0.44 2.04; B 0.30 -3.45 -0.03"}, "host_atoms_displaced_over_1_Å_at_the_start": {"B": 2}, "rise_in_the_cell's_pressure_on_insertion_GPa": 1.09, "estimated_change_at_a_relaxed_volume_eV": {"solution_energy": -0.07, "barrier": -0.08}, "at_the_top": {"neighbours": {"B": {"count": 3, "shortest_Å": 1.99, "mean_Å": 2.1}, "Zr": {"count": 6, "shortest_Å": 2.46, "mean_Å": 2.89}}, "charge_e": -0.16, "volume_Å³": 13.9, "moment_μB": 0.0}, "moving_most_across_the_top": "the guest", "at_the_end": {"neighbours": {"B": {"count": 4, "shortest_Å": 2.04, "mean_Å": 2.17}, "Zr": {"count": 5, "shortest_Å": 2.47, "mean_Å": 2.77}}, "charge_e": -0.18, "volume_Å³": 13.4, "moment_μB": 0.0}, "jump_Å": 2.18, "neighbours_left_behind": 5, "other_atoms_that_moved_over_1_Å": [], "band": [[0.0, 0.0], [0.2, 0.13], [0.6, 0.55], [1.0, 1.18], [1.5, 1.69], [1.8, 1.78], [2.2, 1.73]], "other_bands'_tops_eV": ["2.11", "2.12 (unfinished)", "2.27 (unfinished)", "3.63 (unfinished)"], "moved_with_spin": false, "rise_in_the_cell's_pressure_from_start_to_top_GPa": 0.74}}, {"cell": 3, "solution_energy_eV": {"r²SCAN": 0.45, "PBEsol": 0.13, "RPBE": 0.5}, "barrier_eV": {"r²SCAN": 2.1, "PBEsol": 2.22, "RPBE": 2.06}, "top_over_the_element_eV": {"r²SCAN": 2.55, "PBEsol": 2.35, "RPBE": 2.56}, "end_over_start_eV": {"r²SCAN": 2.02, "PBEsol": 2.16, "RPBE": 2.0}, "log10_of_the_hop's_rate_per_s": {"100 °C": {"r²SCAN": -15.5, "PBEsol": -17.1, "RPBE": -14.9, "spread": 2.2}, "400 °C": {"r²SCAN": -2.6, "PBEsol": -3.5, "RPBE": -2.3, "spread": 1.2}}, "host_settled_by_eV": {"r²SCAN": 0.2}, "in_r²SCAN": {"start's_distance_from_the_void_Å": 0.5, "at_the_start": {"neighbours": {"B": {"count": 5, "shortest_Å": 2.1, "mean_Å": 2.23}, "Zr": {"count": 6, "shortest_Å": 2.7, "mean_Å": 2.96}}, "charge_e": 0.01, "volume_Å³": 12.6, "moment_μB": 0.0}, "host_atoms_displaced_over_1_Å_at_the_start": {}, "rise_in_the_cell's_pressure_on_insertion_GPa": 1.05, "estimated_change_at_a_relaxed_volume_eV": {"solution_energy": -0.07, "barrier": -0.11}, "at_the_top": {"neighbours": {"B": {"count": 3, "shortest_Å": 2.06, "mean_Å": 2.2}, "Zr": {"count": 4, "shortest_Å": 2.43, "mean_Å": 2.71}}, "charge_e": -0.31, "volume_Å³": 15.7, "moment_μB": 0.0, "atoms_near": "B 0.40 1.57 1.27; B 0.67 1.97 -0.34; B 0.39 1.06 -2.16; Zr -1.54 -0.85 -1.68; Zr 2.56 0.18 0.59; Zr -0.16 -0.98 2.47; B -1.08 1.41 2.12; B 1.76 -1.54 -1.53; B 1.96 0.19 -2.05; Zr 0.77 -3.00 0.11; B 0.79 2.89 -1.68; B -3.23 0.78 -1.15; B -1.85 -3.02 0.13"}, "moving_most_across_the_top": "the guest", "at_the_end": {"neighbours": {"B": {"count": 5, "shortest_Å": 2.18, "mean_Å": 2.29}, "Zr": {"count": 4, "shortest_Å": 2.47, "mean_Å": 2.65}}, "charge_e": -0.31, "volume_Å³": 14.9, "moment_μB": 0.0}, "jump_Å": 2.63, "neighbours_left_behind": 8, "other_atoms_that_moved_over_1_Å": ["Zr 1.1"], "band": [[0.0, 0.0], [0.2, 0.06], [0.3, 0.24], [0.8, 1.03], [1.5, 1.85], [2.1, 2.07], [2.6, 1.97]], "other_bands'_tops_eV": ["2.07", "2.31", "2.31", "2.27 (unfinished)", "2.73 (unfinished)"], "moved_with_spin": false, "rise_in_the_cell's_pressure_from_start_to_top_GPa": 0.94}}], "run_times": ["a search for paths on the learned potential PET-MAD-S 1.6 (121 atoms): 2,529 s on 16 vCPUs (Intel Xeon).", "r²SCAN relaxations and elastic bands in our DFT code, for a guest in a void, 15 runs (121 atoms): 23 to 56 s each on one H100.", "searches for saddles and their ends with a learned potential, and not DFT, 7 runs (121 atoms): 44 to 89 s each on one shared H100.", "searches for lower electronic states, and single points in r²SCAN, PBEsol and RPBE, in our DFT code, 10 runs (120 to 121 atoms): 22 to 75 s each on one H100.", "a search for paths on the learned potential PET-MAD-S 1.6 (121 atoms): 2,422 s on 4 vCPUs (AMD EPYC).", "r²SCAN relaxation of an element's crystal in our DFT code (2 atoms): 9 s on 8 vCPUs (AMD EPYC).", "PBEsol relaxation of an element's crystal in our DFT code (2 atoms): 6 s on 8 vCPUs (AMD EPYC).", "RPBE relaxation of an element's crystal in our DFT code (2 atoms): 7 s on 8 vCPUs (AMD EPYC).", "searches for lower electronic states, and single points in r²SCAN, PBEsol and RPBE, in our DFT code (120 atoms): 20 s on one H200."]}